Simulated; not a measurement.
{"film": "Cu", "face": "Cu(111)", "precursor": "[Cu(Me-amd)]2", "co_reactants": ["NH3"], "abbreviations": {"HMe-amd": "N,N'-dimethylacetamidine, C4H10N2", "Me-amd": "N,N'-dimethylacetamidinate, C4H9N2"}, "about": "A calculated cycle of thermal atomic layer deposition (ALD), in growth on one face of the film itself, so it says nothing of nucleation on another material. Its values are calculated, and use a measurement only where they say so. The precursor and the process may never have been tried, and volatility wasn't calculated. * marks an adsorbed species, (g) a gas and (s) a solid. Formulas show which atoms are joined, and no multiple bonds.", "caveat": "In rev-vdW-DF2's tests of this slab with Cl, CO and an adatom, a finer k-mesh than the energies' moved an energy of adsorption by up to 0.02 eV (1.4%), a wider cell (where the site was the same) by 0.03 eV (2.2%), and more held layers by 0.04 eV (3.0%), where the percentages are of those energies' mean size.", "series": ["Thermal ALD on Cu(111) with NH3, in which the metal's precursor changes", "Thermal ALD on Cu(111) from [Cu(Me-amd)]2, in which the co-reactant changes", "Thermal ALD from [Cu(Me-amd)]2 and NH3, in which the film or its face changes"], "conditions": "[Cu(Me-amd)]2 at 10 Pa for 2 s, then NH3 at 100 Pa for 10 s, each followed by 5 s in vacuum. Single Cu(Me-amd) units are in equilibrium with larger molecules, which are taken to land as such units with no barrier.", "method": {"slab": "The slab was cut from the crystal at rev-vdW-DF2's lattice (a = 3.608 Å), and is 6.2 Å thick, with its lowest 50% of atoms held.", "dft": "Plane-wave PAW DFT in our DFT code. Each adsorbed fragment and each step was calculated alone on a slab about 11 to 14 Å wide. Learned potentials proposed poses and paths, and rev-vdW-DF2 gave the structures and the adsorbates' harmonic vibrations. r²SCAN+rVV10, optB88-vdW and RPBE are single points on those. optB88-vdW is close kin to rev-vdW-DF2, so their agreement shows little. RPBE has no dispersion, and can leave a molecule unbound on those structures, which acts as a false barrier to its landing, so its kinetics means little for bulky precursors.", "network": "The steps were listed by rule: the loss of each ligand, the scissions of small fragments, chosen transfers of H and of ligands, and the ways to volatile products. A step outside that list may be faster. A metal complex or silane that any of our cycles doses is taken only in the pose in which it lands, even where a step makes it on the face. Some have a form that is lower by 0.2 to about 2 eV, so such a step can be far too slow. A larger ligand breaks down only by the one or two routes that a rough search with the learned potential PET-MAD found easiest, and takes H in one order. That choice matters: for one Ru precursor, adding other cycles' carbon fragments cut the growth 7 to 600 times, and the precursor's own deposition thousands of times.", "rates": "Harmonic transition-state theory, on the adsorbates' own modes less a saddle's lowest, with those under 50 cm⁻¹ raised to that, and ideal gases with their full entropy. There's no tunnelling, and equivalent paths count once. Diffusion and a molecule's landing in its adsorbed state are assumed to have no barrier. An atom joins or leaves a solid, with no barrier, as a bare adatom. On a flat face a lone one usually lies well above the solid, so the last ligand may leave more easily at a real step or island. A metal atom can also do so with one of the face's O, as at a kink, and in a further run with one halogen. Either can give etching, which may or may not be real. Where DFT's layers of a compound film's own elements, or of Al or Zn, gather into islands, atoms also pass straight between those and the solids, which can speed etching as well as growth, though a step's values are a lone adatom's. Other atoms first have to leave theirs.", "simulation": "Our own mean-field rate equations, with 15 sites a nm² and nothing fitted to measurements, ran from the clean face for up to 100 cycles. Residues can go on building up for thousands, so even a growth that isn't marked as still changing may later fall, or stop. By-products never return, one with a metal, Si or B but no C or H leaves no faster than its vapour pressure in that functional allows (where it isn't also a reactant, and the calculated solids and 100 Pa of O2 can make it up; RPBE's is often many powers of ten above the others', and can give false etching), and the face keeps its structure. In a cycle, residues stay on top and block the face, and a solid that their chemical potentials favour is only noted. The precursor was also run by itself, on the steps that all its cycles on this face share, and once more with its metal's carbides, nitrides, oxides and phosphides free to grow and one atomic layer of the film within reach. Any carbon of its own can also become graphite, with no barrier, in a third such run, and in no other. In those three its own O, and its N except on a nitride, are crowded as its other fragments are. No other solid has a surface of its own, so the model can miss the growth of an oxide that ends a real window. The cycles ended sooner only where they repeated exactly, or were very slow to integrate. Any others are marked as still changing if their deposit varied by over 5% plus 0.005 atoms a nm² in the last 30, unless they swing. A swing's mean can depend on the time steps. Bare foreign adatoms that are under 1e-20 a site name no solid, unless the face also holds islands of them, or bare carbon chains.", "crowding": "A fragment's binding weakens as in DFT's layers of it, or of one with the same two or more atoms other than H, and steeply beyond the densest, which a small cell can make too sharp for a large ligand. Any other, and NH3, is raised by the layer's spreading pressure times its van der Waals footprint, and if it's volatile by at most its binding. Any attraction in DFT's layers is left out, unless single atoms gather into islands. A gas with a calculated vapour pressure counts as volatile above 1e-4 Pa, a sharp switch that can itself start or stop the growth. Only this cycle's own layers lend their curves, so another cycle on this face may crowd the same fragment differently. A molecule that may lie on top of the layer takes almost no room, so one that evaporates slowly can pile up past a layer. A metal complex's saddle is raised as its reactants are, and any other by the mean of its two sides. There are no hydrogen bonds between unlike species, so NH3 and H2O are hindered too much. In 5678 of our rev-vdW-DF2 calculations of a fragment or a saddle in a layer of another, made after this rule was chosen, the mean rise was 0.52 eV, and 0.80 eV by this rule, whose mean error was 0.50 eV (77% of the rises' mean size). 40% of those layers were of O, CO, Cl or F, and 75% on pure metals. A full layer can jam, since a step's products need their whole size in it, which can give a false lack of growth. Growth can be very sensitive to those sizes: making one residue 7% smaller cut one cycle's a hundredfold, and giving fragments that differ only in H their own sizes, in place of one, moved some onsets by over 200 K, in several functionals alike. The model also assumes that H crowds only H, that bare metal atoms crowd only each other, that a co-reactant's own O, N, halogen, Si, B, Al or Zn species crowd only each other (but for O beside a halide or oxide precursor), and that all the rest crowd each other. In DFT's layers those groups do crowd each other. The assumption stands in for a real layer's defects and for reactions on top of it, so the groups' amounts can add up to more than a real face holds. One further run has a single group. Where a layer was calculated in two cells, and its lone fragment binds more strongly in the wider one than in the narrower, that gain is left out, as is any smaller repulsion."}, "checks_against_measurements": ["This model missed our pass mark against published processes (70% of each outcome right, and temperatures within 50 K, better than guessing their median and 75% in order). So did an earlier version, whose cases guided its changes. It ran at its own doses, on flat faces, and is fitted to no case, but wasn't built blind to any. Growth counted, self-limited or not, at any temperature that the paper tried, unless one foreign solid stayed favoured. The figures are rev-vdW-DF2's. Its new cases are too few for a pass. Of 6 processes that grew the metal, it grew it in 3, but all of those are just old cases with one more dose. In 6 that grew an oxide or a nitride, it grew no metal, but nothing else either. For 7 precursors, its temperatures of decomposition were a mean 219 K from the published ones (42% of the absolute temperature; +162 K with its sign), or 120 K (23%; +40 K) if their carbon can become graphite, against 85 K for guessing their median. Many of the published ones are only upper bounds, and one is disputed. On the old cases, which are no test of the changes, it grew the metal in 19 of the 24 that did (RPBE in 4, and rev-vdW-DF2 in 2 if every adsorbate crowds every other), and wrongly in 3 of the 11 that didn't. It was off by 78 K (16%; +58 K) in 18 lowest reported temperatures of growth, against 47 K for guessing, and by 267 K (50%; +255 K) in 8 of decomposition, or 126 K (24%; +37 K) with graphite, against 86 K. Temperatures outside 50 to 650 °C count as those ends, and without graphite 9 of the 15 precursors didn't decompose below 650 °C. Most of the processes that grew the metal burn the ligands of Ru, Rh or Ir, and none confirms the model's growth from a chloride, or of a silicide or an aluminide.", "The model also missed our pass mark on published processes for Co, Cu, Ni, Pt, W and four nitrides, with no silicide or aluminide among them. They were listed beforehand, but the model was then changed after runs on closely related cycles, and a few weren't calculated. In rev-vdW-DF2 it grew the metal in 13 of 15 that did (7 if every adsorbate crowds every other, and 4 in RPBE), though two of those were only a Cu precursor's own decomposition. The count stayed at 13 until more of nitrogen's steps were added, which made it 14, but that came after these results had been seen, so the gain is no test. It grew the metal in just 2 of 12 more that had been set aside as poorer tests. It grew a conducting nitride in 2 of 10 that did, and only from 450 °C. Of 28 that gave an oxide, another nitride or nothing, it wrongly grew the conductor in 11 (4 with that crowding), and nothing in 14. With O₂ or O₃ as the only co-reactant, all 12 processes of Co, Cu, Ni and W really gave oxides, but it gave the metal in 7. It was off by a mean 122 K (23% of the absolute temperature; +89 K with its sign) in 11 lowest reported temperatures of growth, most of all on the nitrides, against 79 K for guessing their median. In 11 temperatures of decomposition, many only bounds and none on Cu or Ni, it was off by 264 K (51%; +264 K), or 135 K (26%; +84 K) with graphite, against 66 K. Those figures count as 650 °C the 2 that didn't grow below that, and the 7 that didn't decompose (1 with graphite).", "Against the tabulated enthalpies of 26 whole reactions of 12 precursors (halides, carbonyls and RuO₄), for each molecule of precursor, the mean absolute error was 1.57 eV (47% of the mean size) in rev-vdW-DF2, 1.59 (47%) in r²SCAN+rVV10, 1.94 (57%) in optB88-vdW and 1.76 (52%) in RPBE. Every one was too far uphill in every method, so the methods' spread doesn't show this error. VASP repeated three of them in all but RPBE, and was a further 0.05 to 0.36 eV uphill (2% to 13% of the error). In rev-vdW-DF2, 93 differences between them of over 0.3 eV (5.1 on average) were 15% off, and 95% had the right sign. So rev-vdW-DF2 missed our pass mark (0.5 eV and 15%). For 3 that burn two precursors' ligands, the mean absolute error was 5.53 eV (8.9% of the mean size) in rev-vdW-DF2, 4.46 (7.1%) in r²SCAN+rVV10, 5.67 (9.1%) in optB88-vdW and 4.88 (7.8%) in RPBE. So rev-vdW-DF2 missed our pass mark (the same).", "Against 15 barriers of small molecules on Ru, Rh, Ir and NiAl, derived from measurements (three are those of functionals that match molecular beams, one of them RPBE), the mean absolute error was 0.41 eV (46% of the mean size) in rev-vdW-DF2, 0.50 (55%) in r²SCAN+rVV10, 0.35 (39%) in optB88-vdW and 0.16 (18%) in RPBE. On average rev-vdW-DF2 put the 7 from the gas 0.56 eV (77%) too low, the 5 splittings on the surface 0.29 eV (31%) too low and the 3 recombinations 0.28 eV (22%) too high. In rev-vdW-DF2, 29 differences between them of over 0.2 eV (0.87 on average) were 58% off, and 86% had the right sign. So rev-vdW-DF2 missed our pass mark (0.2 eV and 25%, with differences under 50% off and 85% right in sign). RPBE met it. Trends between faces are barely tested. No measured case had a halogen, a precursor or a large ligand, or was on Mo or a silicide.", "Against 9 binding energies of H, O and small molecules on Ru, Rh and Ir, derived from measurements, the mean absolute error was 0.33 eV (29% of the mean size) in rev-vdW-DF2, 0.49 (43%) in r²SCAN+rVV10, 0.33 (29%) in optB88-vdW and 0.29 (25%) in RPBE. In rev-vdW-DF2, all of them were too strong. RPBE's error is mostly that of NH₃ and two alkanes, which it binds too weakly or not at all. In rev-vdW-DF2, 7 differences between them of over 0.2 eV (0.61 on average) were 25% off, and 100% had the right sign. So rev-vdW-DF2 missed our pass mark (0.2 eV and 25%, with differences under 50% off and 85% right in sign). Trends between faces are barely tested. No measured case had a halogen, a precursor or a large ligand, or was on Mo or a compound."], "this_network": {"fragments": 54, "steps": {"with a saddle": 90, "with an estimated top": 1}, "layers": 12}, "how_steps_are_given": "Each functional's list is the reaction energy and the barrier (electronic, in eV), and log10 of the rate constant per second at 200, 300 and 400 °C. All are for the bare face, and count from reactants that lie apart, so crowding changes them. A rate is the constant times each reactant's coverage, and a landing's is for one site at its dose's pressure. The bonds and the prefactor are rev-vdW-DF2's, and the prefactor goes with the electronic barrier at 300 °C. The lists of fastest steps rank only scissions, chosen transfers and desorption, and not additions or most other reverse steps, which may be faster.", "cycle": {"simulation": "rev-vdW-DF2's at 125 °C", "outcome": "unlimited growth", "its last cycle's balance for each Cu atom, to two figures, without traces but with side reactions, which an endless supply of gas can make huge": "0.5 [Cu(Me-amd)]2(g) → Cu(s) + 0.51 HMe-amd(g) + 0.48 CH3NC(CH3)NCH2(g)", "route": "One closed route along that cycle's net flows, for one unit of Cu. Others run beside it, so its net reaction needn't be the balance. On balance this route takes up no NH3.", "net": {"reaction": "1/2 [Cu(Me-amd)]2(g) → Cu(s) + 1/2 HMe-amd(g) + 1/2 CH3NC(CH3)NCH2(g)", "electronic energy, and free energy at 200, 300 and 400 °C with each gas at 1 bar, in eV": {"rev-vdW-DF2": [0.1, -0.41, -0.51, -0.61], "r²SCAN+rVV10": [0.01, -0.5, -0.6, -0.7], "optB88-vdW": [0.14, -0.37, -0.47, -0.57], "RPBE": [0.04, -0.48, -0.57, -0.67]}, "agreement": "The functionals agree on the sign at 300 °C, where they differ by up to 0.13 eV, or 24% of its mean size.", "by_other_methods": {"about": "Enthalpy at 298 K, partly from measurement. The gases and the solid's free atoms are in each method, in Gaussians, with rev-vdW-DF2's vibrations. The atoms condense by their elements' measured enthalpies of sublimation (CRC Handbook, 2000), and a compound forms from its elements in rev-vdW-DF2. It has no spin–orbit coupling, whose lowering of a heavy atom would put deposition further downhill. No rate or simulation uses it. Against the tabulated enthalpies of 12 reductions of gaseous halides and oxides by H₂, the mean absolute error was 0.46 eV (20% of the mean size) in ωB97M-V, 0.55 (23%) in ωB97M(2) and 0.35 (15%) in CCSD(T). So ωB97M-V missed our pass mark (0.5 eV and 15%). On the 26 reactions by which the slabs' methods were checked, the mean absolute error was 0.72 eV (21% of the mean size) in ωB97M-V, 0.85 (25%) in ωB97M(2) and 0.32 (9.4%) in CCSD(T). On the 3 that burn ligands, the mean absolute error was 1.68 eV (2.7% of the mean size) in ωB97M-V, 1.68 (2.7%) in ωB97M(2) and 0.32 (2.1%) in CCSD(T) (on the 1 that gave a value). No scored case had Rh or Ir.", "enthalpy_at_25_°C_eV": {"CCSD(T)": 0.49, "ωB97M-V": 0.08, "ωB97M(2)": 0.44}}}, "doses": [{"dose": "[Cu(Me-amd)]2", "sum": "1/2 [Cu(Me-amd)]2(g) → Cu(s) + 1/2 HMe-amd(g) + 1/2 CH3NC(CH3)NCH2(g)", "steps": [{"step": "[Cu(Me-amd)]2(g) → 2 Cu(Me-amd)*", "times": "1/2", "rev-vdW-DF2": [-1.47, 0.0, 3.7, 3.6, 3.6], "r²SCAN+rVV10": [-2.26, 0.0, 3.7, 3.6, 3.6], "optB88-vdW": [-1.63, 0.0, 3.7, 3.6, 3.6], "RPBE": [0.97, 0.97, -12.7, -10.7, -9.3]}, {"step": "Cu(Me-amd)* → Cu* + Me-amd*", "rev-vdW-DF2": [0.08, 0.15, 11.3, 11.5, 11.7], "r²SCAN+rVV10": [0.14, 0.2, 10.7, 11.0, 11.3], "optB88-vdW": [0.07, 0.13, 11.4, 11.6, 11.8], "RPBE": [-0.04, 0.13, 11.5, 11.7, 11.9], "bonds_at_the_saddle": "Cu–N 2.87 Å", "log10_prefactor": 12.8}, {"step": "Me-amd* → CH3NC(CH3)NCH2* + H*", "times": "1/2", "rev-vdW-DF2": [0.62, 1.21, 1.4, 3.4, 4.8], "r²SCAN+rVV10": [0.46, 1.18, 1.7, 3.6, 5.0], "optB88-vdW": [0.7, 1.29, 0.6, 2.7, 4.2], "RPBE": [0.85, 1.39, -0.5, 1.8, 3.4], "bonds_at_the_saddle": "C–H 1.85 Å", "log10_prefactor": 14.0}, {"step": "Me-amd* + H* → HMe-amd*", "times": "1/2", "rev-vdW-DF2": [-0.02, 0.79, 5.1, 6.5, 7.5], "r²SCAN+rVV10": [0.19, 0.92, 3.7, 5.3, 6.5], "optB88-vdW": [-0.05, 0.83, 4.6, 6.1, 7.2], "RPBE": [-0.26, 0.82, 4.7, 6.2, 7.3], "bonds_at_the_saddle": "N–H 1.51 Å", "log10_prefactor": 13.4}, {"step": "HMe-amd* → HMe-amd(g)", "times": "1/2", "rev-vdW-DF2": [1.0, 1.0, 7.5, 9.1, 10.3], "r²SCAN+rVV10": [1.24, 1.24, 4.8, 7.0, 8.4], "optB88-vdW": [1.09, 1.09, 6.5, 8.3, 9.6], "RPBE": [-0.1, 0.0, 13.0, 13.1, 13.1], "log10_prefactor": 17.9}, {"step": "CH3NC(CH3)NCH2* → CH3NC(CH3)NCH2(g)", "times": "1/2", "rev-vdW-DF2": [1.54, 1.54, 2.7, 5.4, 7.3], "r²SCAN+rVV10": [2.03, 2.03, -2.5, 1.1, 3.6], "optB88-vdW": [1.55, 1.55, 2.6, 5.3, 7.2], "RPBE": [0.09, 0.09, 13.0, 13.1, 13.1], "log10_prefactor": 19.0}, {"step": "Cu* → Cu(s)", "reaction_energy_eV": {"rev-vdW-DF2": -0.81, "r²SCAN+rVV10": -0.97, "optB88-vdW": -0.76, "RPBE": -0.7}}]}]}, "competing_reactions": {"fastest_steps_of_each_reactant_and_ligand": {"Cu(Me-amd)*": [{"step": "Cu(Me-amd)* → Cu* + Me-amd*", "values": "as above"}, {"step": "Cu(Me-amd)* + H* → Cu* + HMe-amd*", "note": "Its top is the highest of several saddles.", "rev-vdW-DF2": [0.05, 0.77, 6.0, 7.3, 8.3], "r²SCAN+rVV10": [0.33, 0.94, 4.1, 5.8, 7.0], "optB88-vdW": [0.02, 0.79, 5.6, 7.1, 8.1], "RPBE": [-0.3, 0.68, 6.8, 8.1, 8.9], "bonds_at_the_saddle": "Cu–N 1.99 Å, N–H 1.57 Å", "log10_prefactor": 14.1}, {"step": "Cu(Me-amd)* → Cu(CH3NC(CH3)NCH2)* + H*", "rev-vdW-DF2": [0.6, 1.01, 4.5, 6.0, 7.2], "r²SCAN+rVV10": [0.45, 1.03, 4.3, 5.9, 7.1], "optB88-vdW": [0.71, 1.06, 3.9, 5.6, 6.8], "RPBE": [0.49, 1.03, 4.2, 5.8, 7.0], "bonds_at_the_saddle": "C–H 1.79 Å", "log10_prefactor": 14.9}, {"step": "Cu(Me-amd)* → Cu(Me-amd)(g)", "rev-vdW-DF2": [3.0, 3.0, -11.6, -6.2, -2.5], "r²SCAN+rVV10": [3.62, 3.62, -18.2, -11.6, -7.1], "optB88-vdW": [3.09, 3.09, -12.6, -7.0, -3.2], "RPBE": [1.47, 1.47, 4.7, 7.2, 9.0], "log10_prefactor": 20.2}], "NH3*": [{"step": "NH3* → NH3(g)", "rev-vdW-DF2": [0.68, 0.68, 8.7, 9.7, 10.4], "r²SCAN+rVV10": [0.82, 0.82, 7.1, 8.4, 9.3], "optB88-vdW": [0.68, 0.68, 8.6, 9.6, 10.3], "RPBE": [0.22, 0.22, 13.0, 13.1, 13.1], "log10_prefactor": 15.6}, {"step": "NH3* + N* → NH2* + NH*", "rev-vdW-DF2": [-0.7, 0.43, 8.9, 9.4, 9.7], "r²SCAN+rVV10": [-0.82, 0.46, 8.5, 9.1, 9.5], "optB88-vdW": [-0.7, 0.44, 8.8, 9.3, 9.7], "RPBE": [-0.56, 0.49, 8.2, 8.8, 9.3], "bonds_at_the_saddle": "N–H 1.20 Å, N–H 1.45 Å", "log10_prefactor": 13.2}, {"step": "NH3* + NH* → 2 NH2*", "rev-vdW-DF2": [0.13, 0.75, 5.5, 6.6, 7.4], "r²SCAN+rVV10": [0.07, 0.78, 5.3, 6.4, 7.3], "optB88-vdW": [0.12, 0.77, 5.4, 6.5, 7.3], "RPBE": [0.19, 0.79, 5.1, 6.3, 7.1], "bonds_at_the_saddle": "N–H 1.21 Å, N–H 1.40 Å", "log10_prefactor": 13.3}, {"step": "NH3* → NH2* + H*", "rev-vdW-DF2": [0.54, 1.65, -2.7, -0.1, 1.8], "r²SCAN+rVV10": [0.36, 1.64, -2.7, 0.0, 1.9], "optB88-vdW": [0.57, 1.69, -3.2, -0.4, 1.5], "RPBE": [0.71, 1.77, -4.1, -1.2, 0.9], "bonds_at_the_saddle": "N–H 1.67 Å", "log10_prefactor": 14.4}], "Me-amd*": [{"step": "Me-amd* + NH3* → HMe-amd* + NH2*", "rev-vdW-DF2": [0.52, 0.74, 3.7, 5.0, 5.9], "r²SCAN+rVV10": [0.55, 0.76, 3.5, 4.8, 5.7], "optB88-vdW": [0.52, 0.73, 3.8, 5.1, 6.0], "RPBE": [0.45, 0.93, 1.8, 3.4, 4.5], "bonds_at_the_saddle": "N–H 1.72 Å, N–H 1.08 Å", "log10_prefactor": 11.5}, {"step": "Me-amd* → CH3NC(CH3)NCH2* + H*", "values": "as above"}]}, "the_precursor_alone": {"about": "One dose and purge of the precursor on the clean face at 400 °C, in rev-vdW-DF2's simulation.", "gases_given_off_less_taken_up_per_nm2": {"CH3NC(CH3)NCH2(g)": 120000, "[Cu(Me-amd)]2(g)": -120000, "HMe-amd(g)": 120000, "H2(g)": 2400, "CH3CHNCH3(g)": 78, "HCN(g)": 76, "CH3NCCH2(g)": 0.046}, "left_on_each_nm2": {"CN*": 2.0}, "one_of_its_routes": "[Cu(Me-amd)]2(g) → 2 Cu(s) + HMe-amd(g) + CH3NC(CH3)NCH2(g)", "steps": [{"step": "[Cu(Me-amd)]2(g) → 2 Cu(Me-amd)*", "values": "as above"}, {"step": "Cu(Me-amd)* → Cu* + Me-amd*", "times": "2", "values": "as above"}, {"step": "Me-amd* → CH3NC(CH3)NCH2* + H*", "values": "as above"}, {"step": "Me-amd* + H* → HMe-amd*", "values": "as above"}, {"step": "HMe-amd* → HMe-amd(g)", "values": "as above"}, {"step": "CH3NC(CH3)NCH2* → CH3NC(CH3)NCH2(g)", "values": "as above"}, {"step": "Cu* → Cu(s)", "times": "2", "values": "as above"}]}, "by_thermodynamics": {"about": "Each reactant's most favourable overall reaction by itself or with the film, whatever its rate, among the calculated solids and this network's gases, by rev-vdW-DF2's free energy at 300 °C.", "[Cu(Me-amd)]2": {"reaction": "[Cu(Me-amd)]2(g) → 2 Cu(s) + 7/2 C(s) + 2 N2(g) + 9/2 CH4(g)", "electronic energy, and free energy at 200, 300 and 400 °C with each gas at 1 bar, in eV": {"rev-vdW-DF2": [-3.66, -7.67, -8.4, -9.12], "r²SCAN+rVV10": [-4.01, -8.01, -8.75, -9.47], "optB88-vdW": [-3.77, -7.77, -8.5, -9.22], "RPBE": [-4.33, -8.33, -9.06, -9.79]}, "agreement": "The functionals agree on the sign at 300 °C, where they differ by up to 0.66 eV, or 8% of its mean size."}, "NH3": {"reaction": "NH3(g) → 3/2 H2(g) + 1/2 N2(g)", "electronic energy, and free energy at 200, 300 and 400 °C with each gas at 1 bar, in eV": {"rev-vdW-DF2": [0.84, -0.01, -0.12, -0.24], "r²SCAN+rVV10": [0.99, 0.14, 0.03, -0.09], "optB88-vdW": [0.77, -0.08, -0.19, -0.31], "RPBE": [0.8, -0.05, -0.16, -0.28]}, "agreement": "The functionals disagree on the sign at 300 °C, where they differ by up to 0.22 eV, or 176% of its mean size."}}, "decomposition_in_the_gas": {"method": "Single points in Gaussian bases in our DFT code, on PBE0-D3(BJ) structures, for the single steps that a search with the learned potential OrbMol-v2 found likeliest. Saddles have transition-state theory's rates, and bonds that break without one a ceiling, from rejoining at every collision. The rates are for 10 Pa of the vapour in 100 Pa of N2, and are forward ones alone, so less is lost where the products rejoin. Surfaces, chains and routes of several steps aren't counted, and can be far faster. Against 5 measured rates of silanes' and aluminium alkyls' eliminations at high pressure, the rates were off by a mean factor of 18.1 in ωB97M-V, 19.8 in PBE0-D3(BJ) and 86.0 in r²SCAN-D4. As free-energy barriers, in ωB97M-V, 8 differences between them of over 0.2 eV (0.68 on average) were 29% off, and 100% had the right sign. So ωB97M-V missed our pass mark (tenfold, with differences under 50% off and 85% right in sign). No transition metal's rate was checked, nor the slowing at low pressure. These rates aren't in the simulation.", "[Cu(Me-amd)]2": {"fastest_at_400_°C": "Cu(Me-amd) → CuH + CH3NC(CH3)NCH2", "doubts": ["These are the rates of the route through single Cu(Me-amd) alone, and neither the vapour's rate nor a ceiling on it: at 300 °C it's mostly oligomers, which may decompose far faster by themselves."], "log10 of the calculated channels' forward rate per second at 200, 300 and 400 °C": {"ωB97M-V": [-14.0, -7.5, -3.3], "PBE0-D3(BJ)": [-16.1, -9.0, -4.3], "r²SCAN-D4": [-18.1, -10.8, -6.0], "ωB97M(2)": [-18.1, -10.6, -5.7], "CCSD(T)": [-17.8, -10.3, -5.5]}, "notes_on_the_results": {"doubts": ["The splitting of Cu2(Me-amd)2 isn't counted as decomposition. In ωB97M-V, under 0.1% of the formula units in 10 Pa are single Cu(Me-amd) at 100 °C, and under 0.1% at 400 °C. The total lacks their reactions with each other, and the oligomers' own channels."]}}, "NH3": {"fastest_at_400_°C": "NH3 → NH2 + H", "log10 of a ceiling on the calculated channels' forward rate per second at 200, 300 and 400 °C": {"ωB97M-V": [-38.2, -29.6, -23.6], "PBE0-D3(BJ)": [-36.8, -28.6, -22.7], "r²SCAN-D4": [-36.3, -28.1, -22.3], "ωB97M(2)": [-38.4, -29.8, -23.8], "CCSD(T)": [-37.9, -29.4, -23.5]}}}}, "simulated_growth": {"about": "Simulated every 25 °C. Growth is the metal's atoms a nm² in the last cycle, and counts from 0.15. It's unlimited, as in chemical vapour deposition, if it's over 30 or if a dose of the precursor by itself still deposits over a quarter as much after 200 to 1,900 s of it, on the shared steps, which lack any traps or routes that this cycle's add. That deposit may then still be changing, by tenfold or more. What one reactant deposits otherwise is named at about that share, and etching is a net loss of the metal. Such rates assume an endless supply of gas. Self-limited growth needn't be saturated, since the cycle may clear the residues that stop a reactant by itself. A window is where growth is self-limited, the metal's share of the deposit is within 9 at.% of the film's, the precursor doesn't go on depositing with its residues, and no foreign solid is named. One is named only if it's favoured at the end of every dose (in unlimited growth, of the precursor's), among the elements and the incomplete set of compounds, nearly all binary, that were calculated. The face also has to hold over one atom a nm² of each of its foreign elements, even if only in whole ligands, so a solid may be favoured within a window too. Of several, the one that gains most for each of its atoms is named, though another may be more stable. All four functionals put every checked deposition from a halide, a carbonyl or RuO4 too far uphill, by about half of its enthalpy's mean size, so a lack of growth, or etching, may be false even where they agree.", "doubt": "As the precursor lands, a ligand already lets go of much of its hold on the metal, so its binding includes that, and its first barriers aren't those of the whole molecule. Whether a search finds such a form is partly chance, and can make similar precursors' binding differ by over 2 eV. The precursor's carbon has no sink in the model's main runs, so any that stays shuts the face, and limits the growth by assumption. A lack of deposition by the precursor alone, or a window's upper end, is therefore no sign that it's stable. In the other limit, if its carbon can also become graphite with no barrier, which may be too easy, the precursor alone first goes on depositing at 125 °C in rev-vdW-DF2. Only bare C atoms and chains become graphite, so any other fragments can jam the face, and delay that by over 100 K.", "rev-vdW-DF2": {"outcomes": {"50 to 100 °C": "no growth of Cu", "125 to 375 °C": "unlimited growth", "400 to 525 °C": "unlimited growth, with solid C favoured", "550 to 650 °C": "unlimited growth"}, "°C": [100, 150, 200, 250, 300, 350, 400], "Cu in a cycle": [0.056, 7.4, 160, 2300, 24000, 120000, 240000], "Cu from the precursor alone, with no sink for its carbon": [0.11, 6.2, 170, 2400, 23000, 120000, 240000], "Cu from the precursor alone, if its residues can form solids, and its carbon graphite, with no barrier": [0.11, 6.2, 170, 2400, 23000, 120000, 240000], "still_changing_in_the_last_cycle": "75, 125 and 200 °C", "earlier_cycles_that_did_grow_where_the_last_doesn't,_if_ten_or_more": {"75 °C": 62, "100 °C": 38}, "C left in broken ligands by its first dose": [0.28, 2.1, 1.2, 0.32, 0.34, 1.1, 2.0], "at_100_°C_where_the_cycles_give_no_growth": {"left_on_each_nm2": {"NH*": 4.5, "CH3NC(CH3)NC*": 2.7, "Me-amd*": 0.059}, "most_limiting_step": "Me-amd* → CH3NC(CH3)NCH2* + H*, in the dose and purge of [Cu(Me-amd)]2. Its barrier on the bare face is 1.21 eV. Made ten times faster both ways, it raises the growth a few cycles later from 0.056 to 0.36, the most of 8 tried that pile up no residue. Over the last 20 of 200 more cycles the mean growth is 1.4 with that haste, and 0.069 without."}}, "r²SCAN+rVV10": {"outcomes": {"50 °C": "no growth of Cu", "75 to 350 °C": "unlimited growth", "375 to 650 °C": "unlimited growth, with solid C favoured"}, "°C": [100, 150, 200, 250, 300, 350, 400], "Cu in a cycle": [1.7, 27, 72, 1900, 34000, 170000, 240000], "Cu from the precursor alone, with no sink for its carbon": [1.7, 37, 81, 1800, 33000, 170000, 240000], "Cu from the precursor alone, if its residues can form solids, and its carbon graphite, with no barrier": [1.7, 37, 81, 1800, 33000, 170000, 240000], "still_changing_in_the_last_cycle": "150 °C", "earlier_cycles_that_did_grow_where_the_last_doesn't,_if_ten_or_more": {"50 °C": 14}, "C left in broken ligands by its first dose": [0.32, 1.7, 4.7, 1.5, 1.5, 2.0, 4.1], "at_50_°C_where_the_cycles_give_no_growth": {"left_on_each_nm2": {"NH*": 4.6, "Me-amd*": 3.5, "CH3NC(CH3)NC*": 0.07, "NH2*": 0.058}, "most_limiting_step": "Me-amd* → CH3NC(CH3)NCH2* + H*, in the dose and purge of NH3. Its barrier on the bare face is 1.18 eV. Made ten times faster both ways, it raises the growth a few cycles later from 0.05 to 0.09, the most of 9 tried that pile up no residue. Over the last 20 of 200 more cycles the mean growth is 0.094 with that haste, and 0.049 without."}}, "optB88-vdW": {"outcomes": {"50 to 75 °C": "no growth of Cu, with solid Cu3N (which is unstable to its elements at 300 °C, and so stands for an impure film) favoured", "100 °C": "unlimited growth, with solid Cu3N (which is unstable to its elements at 300 °C, and so stands for an impure film) favoured", "125 to 400 °C": "unlimited growth", "425 to 500 °C": "unlimited growth, with solid C favoured", "525 to 650 °C": "unlimited growth"}, "°C": [100, 150, 200, 250, 300, 350, 400], "Cu in a cycle": [0.34, 2.5, 30, 490, 5600, 36000, 160000], "Cu from the precursor alone, with no sink for its carbon": [0.13, 1.8, 30, 490, 5600, 36000, 160000], "Cu from the precursor alone, if its residues can form solids, and its carbon graphite, with no barrier": [0.13, 1.8, 30, 490, 5600, 36000, 160000], "still_changing_in_the_last_cycle": "125 and 175 to 225 °C", "earlier_cycles_that_did_grow_where_the_last_doesn't,_if_ten_or_more": {"50 °C": 20, "75 °C": 31}, "C left in broken ligands by its first dose": [0, 0.39, 0.29, 0.1, 0.036, 0.19, 0.43], "at_75_°C_where_the_cycles_give_no_growth": {"left_on_each_nm2": {"NH*": 4.9, "Me-amd*": 3.5, "N*": 0.83}, "most_limiting_step": "Me-amd* → CH3NC(CH3)NCH2* + H*, in the dose and purge of NH3. Its barrier on the bare face is 1.29 eV. Made ten times faster both ways, it raises the growth a few cycles later from 0.051 to 0.33, the most of 7 tried that pile up no residue. Over the last 20 of 200 more cycles the mean growth is 0.32 with that haste, and 0.043 without."}}, "RPBE": {"outcomes": {"50 to 400 °C": "no growth of Cu", "425 to 650 °C": "unlimited growth"}, "°C": [100, 150, 200, 250, 300, 350, 400], "Cu in a cycle": [0, 0, 0, 0, 0, 0.012, 0.12], "Cu from the precursor alone, with no sink for its carbon": [0, 0, 0, 0, 0, 0.012, 0.12], "Cu from the precursor alone, if its residues can form solids, and its carbon graphite, with no barrier": [0, 0, 0, 0, 0, 0.012, 0.12], "C left in broken ligands by its first dose": [0, 0, 0, 0, 0, 0, 0], "at_400_°C_where_the_cycles_give_no_growth": {"left_on_each_nm2": {}, "most_limiting_step": "Cu(Me-amd)(g) → Cu(Me-amd)*, in the dose and purge of [Cu(Me-amd)]2. Its barrier on the bare face is 0.00 eV. Made ten times faster both ways, it raises the growth a few cycles later from 0.12 to 0.35, the most of 7 tried that pile up no residue. Over the last 20 of 200 more cycles the mean growth is 0.35 with that haste, and 0.12 without."}}, "rev-vdW-DF2, if every adsorbate crowds every other": {"50 to 125 °C": "no growth of Cu", "150 to 375 °C": "unlimited growth", "400 to 525 °C": "unlimited growth, with solid C favoured", "550 to 650 °C": "unlimited growth"}}, "one_simulated_cycle": {"about": "Cycle 100 of rev-vdW-DF2's simulation at 125 °C, on each nm². Only the largest amounts are given.", "doses": [{"dose": "[Cu(Me-amd)]2", "gases_given_off_less_taken_up": {"[Cu(Me-amd)]2(g)": -0.32, "CH3NC(CH3)NCH2(g)": 0.28, "HMe-amd(g)": 0.26, "NH3(g)": 0.0055}, "left_after_its_purge": {"NH*": 4.5, "CH3NC(CH3)NC*": 2.3, "CN*": 0.42, "Me-amd*": 0.11}}, {"dose": "NH3", "gases_given_off_less_taken_up": {"HMe-amd(g)": 0.069, "CH3NC(CH3)NCH2(g)": 0.026, "NH3(g)": -0.0095}, "left_after_its_purge": {"NH*": 4.5, "CH3NC(CH3)NC*": 2.3, "CN*": 0.42}}], "atoms_still_piling_up_in_each_cycle": {"H": 0.013, "N": 0.0095, "C": 0.0079}}, "simulated_window_up_to_400_°C": {"rev-vdW-DF2": "none", "r²SCAN+rVV10": "none", "optB88-vdW": "none", "RPBE": "none", "agreement": "No functional has one.", "rev-vdW-DF2, if every adsorbate crowds every other": "none"}}